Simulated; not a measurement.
{"material": "amorphous SiO₂/largely crystalline HfO₂ with an oxide layer of 75% Ba and 25% Ta", "family": "dipole layers between amorphous silica and largely crystalline hafnia", "design": {"dopant": "Ta", "codopant": "Ba", "share": 75}, "added_cations_1e14_per_cm2": {"Ba": 5.44, "Ta": 1.81}, "method": "Learned potentials made this structure. NEP89 quenched the two films, and PET-MAD relaxed them, and then, with every mass set to 25 u, melted the middle of the stack at 5000 K, held it at 3200 K for 4.5 ps, cooled it to 1400 K in 9 ps and then to 100 K, and relaxed it. r²SCAN at 500 eV (PAW, Γ point, dipole correction) then relaxed it for up to 12 steps, towards 0.12 eV/Å. Atoms tagged 0 stayed where the potentials put them, and those tagged 2 moved as one body. The undoped stacks' and crystalline oxides' values were calculated beforehand in the DFT code, with the same PAW files. A threshold shift is the vacuum step of a blank, which is the same stack with a layer of HfO₂, less this stack's.", "check_against_measurements": "This method missed its check: for six elements, differences between mean shifts were 0.32 V off, where 0.25 was allowed and predicting no change gives 0.44. That supports a large change's direction, and not its size. The other quantities are unchecked. No measured shift was compared for Ba.", "limits": "There is no silicon channel, gate metal or fixed charge, and the layer was put at the interface by hand. The potentials have no explicit long-range electrostatics. PET-MAD's energies favour large dipoles more than r²SCAN's do, so it probably exaggerates differences between layers. The slab's free faces can set its gap. The melt's height is fixed by an assumed volume for each oxide, which the added thickness mostly repeats.", "note": "This is one small glass. Its step scatters from glass to glass by 0.6 to 1.2 V, depending on the layer, so only the mean of many is a prediction. A state's shares are as the DFT code divides it among the atoms, and another division would give other shares.", "zero_of_the_shifts": "The blank only adds HfO₂ to HfO₂, which should shift nothing, yet its vacuum step lies 0.26 ± 0.05 V from that of the stack with no layer, for an unknown cause. So the zero of these shifts is unsure by about that much, and those from the blank were mostly more negative than the measured ones.", "threshold_shift_of_all_cells_V": {"mean": -1.09, "standard_error": 0.079, "cells": 127, "mean_from_the_stack_with_no_layer": -0.825}, "r2SCAN": {"vacuum_step_hafnia_less_silica_eV": -0.933, "slab_gap_eV": 4.316, "highest_filled_state_shares": {"Si": 0.04, "O": 0.95, "Hf": 0.0, "Ba": 0.02, "Ta": 0.0}, "lowest_empty_state_shares": {"Si": 0.03, "O": 0.51, "Hf": 0.4, "Ba": 0.05, "Ta": 0.0}, "threshold_shift_V": -0.459, "largest_force_left_eV_per_angstrom": 0.063, "dopants": {"Ba": {"effective_coordination_number": 5.53, "oxygen_bond_angstrom": 2.713, "share_of_its_oxygens_on_Si": 0.28, "share_of_its_oxygens_on_Hf": 0.64}, "Ta": {"effective_coordination_number": 4.26, "oxygen_bond_angstrom": 1.912, "share_of_its_oxygens_on_Si": 0.3, "share_of_its_oxygens_on_Hf": 0.3}}, "Si_O_Si_bridges": 45, "oxygens_on_one_Si": 6, "O_O_bonds": 0}, "structure_from_the_learned_potentials": {"cell_angstrom": [10.5, 10.5, 30.0], "elements": "Si O O O O O O O O O Si Si O Si O O O O O Si O O Si Si Si O O Si O O O O O Si Si Si Si O O O Si O Si O O Si O Si O O O O O O O Si Si O O Si O Si Si O O Si O O O O O Si Hf Hf O Hf Hf O O O Hf O Hf O O O O O O O O O O O Hf Hf O O O O O O O O O O O Hf O O O Hf O Hf Hf O Hf O O Hf O Hf Hf O O Hf O O Hf O O Hf Hf O Hf O O O Hf O Hf O O Hf Ba Ba O Ba O O O Ba O O O Ba O Ta Ba Ta O O O", "tags": "0100100000001111101000011001101000111101010101101010101100100110000111101112121222122222222111221122211212211212121112121222111221112121111212211111111111111111111", "positions_angstrom": [[1.001, 0.464, 6.386], [0.683, 9.474, 10.42], [0.733, 9.462, 5.76], [10.414, 1.648, 6.045], [2.782, 8.733, 11.929], [9.079, 9.995, 8.724], [3.467, 5.588, 7.599], [7.79, 6.24, 5.398], [2.524, 7.428, 5.773], [0.857, 7.606, 7.711], [3.625, 1.691, 6.85], [9.263, 5.832, 5.981], [0.954, 10.139, 13.151], [4.18, 9.469, 11.722], [7.394, 4.289, 12.548], [4.191, 0.481, 12.428], [7.755, 2.384, 10.284], [1.061, 4.887, 7.948], [0.404, 7.704, 12.266], [0.24, 6.236, 8.341], [2.949, 3.075, 7.337], [9.174, 3.035, 8.078], [0.988, 7.881, 6.109], [8.071, 5.248, 11.425], [2.379, 4.236, 11.163], [4.939, 6.402, 5.45], [7.831, 2.153, 6.02], [0.614, 2.033, 11.164], [7.394, 6.714, 11.743], [4.55, 7.909, 7.53], [4.687, 1.804, 10.327], [6.599, 3.22, 8.078], [0.977, 0.293, 7.992], [2.572, 4.368, 8.211], [10.403, 2.258, 14.138], [0.041, 10.442, 9.275], [0.402, 6.282, 11.528], [7.427, 9.1, 10.614], [10.41, 6.859, 5.388], [5.43, 8.528, 12.191], [3.802, 6.824, 6.565], [9.636, 3.588, 14.672], [9.294, 2.764, 6.454], [8.018, 4.868, 9.852], [5.089, 1.95, 6.182], [6.47, 7.859, 11.118], [3.107, 4.363, 9.739], [7.906, 3.385, 9.055], [0.977, 3.536, 10.745], [3.947, 0.714, 8.083], [2.073, 1.27, 11.167], [9.305, 6.053, 7.605], [10.233, 1.307, 10.074], [6.349, 5.993, 7.56], [1.867, 5.592, 11.873], [3.585, 1.723, 11.535], [7.565, 9.588, 9.054], [6.233, 4.165, 5.623], [0.23, 6.432, 9.929], [6.339, 5.727, 5.954], [6.504, 0.295, 8.828], [4.963, 0.539, 9.296], [1.181, 9.105, 11.958], [2.498, 0.951, 5.938], [7.126, 8.416, 8.035], [6.422, 2.822, 6.491], [9.533, 4.225, 5.729], [9.61, 5.428, 12.023], [5.683, 7.209, 9.863], [3.354, 3.263, 12.099], [4.459, 9.745, 10.142], [5.906, 7.376, 8.265], [1.796, 2.753, 20.456], [8.898, 3.006, 20.413], [0.693, 8.654, 15.421], [8.859, 7.004, 24.183], [5.433, 8.05, 20.536], [1.856, 8.259, 22.598], [3.603, 9.371, 20.978], [1.859, 0.284, 22.793], [3.608, 9.671, 23.082], [5.358, 8.259, 22.6], [8.017, 4.76, 14.468], [0.111, 5.855, 24.606], [3.608, 3.048, 24.553], [8.858, 5.532, 22.797], [0.108, 8.294, 24.555], [5.357, 3.008, 22.597], [7.104, 3.047, 24.553], [7.108, 8.297, 24.558], [3.61, 0.608, 24.607], [3.856, 6.888, 20.12], [3.503, 4.23, 20.932], [8.956, 9.515, 18.939], [3.609, 4.42, 23.082], [0.108, 9.669, 23.085], [1.399, 2.091, 14.704], [5.211, 8.664, 15.783], [0.109, 3.046, 24.551], [7.107, 0.607, 24.612], [1.859, 3.009, 22.597], [5.314, 9.235, 18.929], [0.107, 4.194, 20.959], [3.609, 5.857, 24.609], [7.077, 7.014, 20.172], [8.858, 8.259, 22.6], [5.36, 0.283, 22.793], [0.402, 0.108, 19.038], [0.026, 1.656, 20.397], [5.357, 5.534, 22.794], [1.727, 6.667, 18.802], [7.108, 9.67, 23.087], [2.885, 10.35, 15.51], [1.86, 7.004, 24.18], [5.214, 3.011, 20.506], [8.166, 1.613, 19.225], [7.073, 10.46, 19.136], [8.857, 0.283, 22.798], [2.013, 1.37, 18.924], [5.359, 1.754, 24.18], [7.159, 9.464, 20.948], [8.858, 1.755, 24.182], [5.358, 7.004, 24.183], [7.107, 5.858, 24.607], [5.634, 1.208, 19.762], [3.723, 0.283, 19.372], [3.527, 1.716, 20.817], [0.109, 0.607, 24.607], [1.86, 1.756, 24.18], [0.118, 6.865, 20.809], [0.258, 9.383, 20.815], [1.908, 8.015, 20.427], [7.107, 4.42, 23.082], [2.065, 9.348, 18.891], [0.109, 4.42, 23.081], [7.01, 0.002, 17.062], [7.081, 3.856, 20.924], [9.266, 6.878, 18.624], [8.914, 8.007, 20.345], [1.861, 5.534, 22.79], [0.102, 5.51, 19.296], [3.604, 8.298, 24.552], [8.858, 3.009, 22.598], [3.375, 5.251, 18.936], [2.884, 7.798, 16.465], [7.329, 1.516, 12.411], [5.622, 1.128, 14.786], [8.85, 8.538, 16.351], [0.242, 0.292, 17.015], [4.284, 0.875, 17.47], [5.045, 4.032, 18.82], [8.537, 2.154, 16.756], [8.14, 6.354, 15.481], [3.697, 5.446, 17.023], [6.868, 3.837, 15.656], [3.722, 3.026, 15.921], [1.71, 4.087, 18.896], [5.289, 10.449, 16.138], [6.99, 5.566, 17.842], [1.079, 10.443, 15.184], [10.249, 2.192, 12.512], [9.616, 0.932, 14.676], [9.148, 4.124, 18.753]]}, "structure_after_r2SCAN": {"cell_angstrom": [10.5, 10.5, 30.0], "elements": "Si O O O O O O O O O Si Si O Si O O O O O Si O O Si Si Si O O Si O O O O O Si Si Si Si O O O Si O Si O O Si O Si O O O O O O O Si Si O O Si O Si Si O O Si O O O O O Si Hf Hf O Hf Hf O O O Hf O Hf O O O O O O O O O O O Hf Hf O O O O O O O O O O O Hf O O O Hf O Hf Hf O Hf O O Hf O Hf Hf O O Hf O O Hf O O Hf Hf O Hf O O O Hf O Hf O O Hf Ba Ba O Ba O O O Ba O O O Ba O Ta Ba Ta O O O", "tags": "0100100000001111101000011001101000111101010101101010101100100110000111101112121222122222222111221122211212211212121112121222111221112121111212211111111111111111111", "positions_angstrom": [[1.001, 0.464, 6.386], [0.711, 9.374, 10.338], [0.733, 9.462, 5.76], [10.414, 1.648, 6.045], [2.803, 8.63, 11.814], [9.079, 9.995, 8.724], [3.467, 5.588, 7.599], [7.79, 6.24, 5.398], [2.524, 7.428, 5.773], [0.857, 7.606, 7.711], [3.625, 1.691, 6.85], [9.263, 5.832, 5.981], [0.986, 10.038, 13.048], [4.184, 9.418, 11.691], [7.352, 4.182, 12.489], [4.157, 0.418, 12.407], [7.785, 2.362, 10.266], [1.061, 4.887, 7.948], [0.399, 7.626, 12.22], [0.24, 6.236, 8.341], [2.949, 3.075, 7.337], [9.174, 3.035, 8.078], [0.988, 7.881, 6.109], [8.048, 5.191, 11.431], [2.361, 4.167, 11.144], [4.939, 6.402, 5.45], [7.831, 2.153, 6.02], [0.646, 1.968, 11.158], [7.399, 6.672, 11.75], [4.55, 7.909, 7.53], [4.712, 1.778, 10.331], [6.599, 3.22, 8.078], [0.977, 0.293, 7.992], [2.572, 4.368, 8.211], [10.452, 2.017, 14.176], [0.05, 10.399, 9.268], [0.377, 6.192, 11.519], [7.435, 9.075, 10.61], [10.41, 6.859, 5.388], [5.439, 8.494, 12.181], [3.802, 6.824, 6.565], [9.613, 3.291, 14.75], [9.294, 2.764, 6.454], [8.0, 4.859, 9.846], [5.089, 1.95, 6.182], [6.484, 7.82, 11.12], [3.112, 4.353, 9.738], [7.906, 3.385, 9.055], [0.978, 3.461, 10.673], [3.947, 0.714, 8.083], [2.099, 1.205, 11.077], [9.305, 6.053, 7.605], [10.212, 1.21, 10.138], [6.349, 5.993, 7.56], [1.829, 5.493, 11.892], [3.586, 1.665, 11.509], [7.565, 9.588, 9.054], [6.233, 4.165, 5.623], [0.218, 6.387, 9.926], [6.339, 5.727, 5.954], [6.504, 0.295, 8.828], [4.966, 0.528, 9.29], [1.203, 8.995, 11.868], [2.498, 0.951, 5.938], [7.126, 8.416, 8.035], [6.422, 2.822, 6.491], [9.533, 4.225, 5.729], [9.592, 5.339, 12.017], [5.695, 7.187, 9.858], [3.321, 3.191, 12.086], [4.49, 9.721, 10.122], [5.906, 7.376, 8.265], [1.764, 2.146, 20.291], [8.853, 2.382, 20.253], [0.664, 8.304, 15.169], [8.813, 6.356, 24.024], [5.379, 7.438, 20.39], [1.809, 7.61, 22.44], [3.55, 8.746, 20.815], [1.812, -0.364, 22.635], [3.562, 9.022, 22.924], [5.312, 7.61, 22.442], [7.945, 4.367, 14.44], [0.065, 5.206, 24.448], [3.562, 2.399, 24.395], [8.812, 4.884, 22.638], [0.062, 7.646, 24.397], [5.31, 2.36, 22.438], [7.058, 2.398, 24.394], [7.061, 7.649, 24.399], [3.563, -0.041, 24.448], [3.806, 6.264, 20.013], [3.466, 3.605, 20.767], [8.912, 8.884, 18.79], [3.562, 3.771, 22.924], [0.062, 9.021, 22.926], [1.418, 1.789, 14.789], [5.08, 8.11, 15.561], [0.063, 2.398, 24.393], [7.061, -0.041, 24.453], [1.812, 2.361, 22.439], [5.253, 8.6, 18.767], [0.063, 3.575, 20.792], [3.563, 5.208, 24.451], [7.021, 6.383, 20.042], [8.811, 7.61, 22.442], [5.314, -0.365, 22.634], [0.32, -0.472, 18.925], [-0.007, 1.049, 20.275], [5.311, 4.885, 22.635], [1.685, 6.058, 18.65], [7.062, 9.021, 22.928], [2.886, 9.93, 15.403], [1.814, 6.356, 24.022], [5.168, 2.367, 20.346], [8.162, 0.954, 19.081], [7.021, 9.823, 18.977], [8.811, -0.366, 22.639], [1.962, 0.754, 18.782], [5.313, 1.106, 24.022], [7.108, 8.823, 20.786], [8.812, 1.107, 24.024], [5.311, 6.356, 24.024], [7.06, 5.21, 24.448], [5.612, 0.56, 19.656], [3.672, -0.331, 19.213], [3.485, 1.091, 20.659], [0.063, -0.041, 24.449], [1.813, 1.108, 24.022], [0.069, 6.24, 20.656], [0.202, 8.763, 20.666], [1.854, 7.406, 20.268], [7.06, 3.772, 22.923], [1.982, 8.742, 18.729], [0.063, 3.772, 22.923], [6.94, -0.643, 16.922], [7.029, 3.226, 20.744], [9.219, 6.263, 18.474], [8.864, 7.376, 20.198], [1.815, 4.886, 22.632], [0.055, 4.89, 19.137], [3.558, 7.65, 24.394], [8.811, 2.36, 22.44], [3.333, 4.662, 18.812], [2.792, 7.242, 16.279], [7.423, 1.294, 12.333], [5.74, 0.565, 14.678], [8.877, 8.051, 16.238], [0.144, -0.197, 16.893], [4.31, 0.324, 17.362], [4.925, 3.302, 18.607], [8.37, 1.595, 16.614], [7.993, 5.905, 15.504], [3.796, 5.008, 16.954], [6.742, 3.349, 15.491], [3.943, 2.587, 15.895], [1.679, 3.485, 18.72], [5.211, 9.879, 15.962], [6.896, 4.992, 17.785], [1.074, 10.097, 15.1], [10.375, 2.15, 12.549], [9.627, 0.659, 14.543], [9.1, 3.496, 18.592]]}, "run_times": ["melt and quench of 2 cells with the learned potential PET-MAD, 64 runs (163 atoms): 2,052 to 5,131 s each on 4 vCPUs (AMD EPYC, Intel Xeon).", "r²SCAN relaxation, 128 runs (163 atoms): 124 to 1,197 s each on 16 vCPUs (AMD EPYC, Intel Xeon).", "HSE06 single point, 4 runs (163 atoms): 412 to 1,347 s each on 16 vCPUs (AMD EPYC, Intel Xeon)."]}